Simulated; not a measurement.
{"formula": "Rb2PdCl6", "space_group": "Fm-3m", "property": "infrared spectrum", "method": {"name": "r²SCAN+rVV10, from the harmonic vibrations at Γ and the Born charges, with the response to a field in r²SCAN", "program": "dft", "known_error": "In our tests of r²SCAN on 200 measured infrared and Raman lines of 41 crystals, half of the frequencies were within 1.6% and nine in ten within 7%, soft ones worst, but no intensity was compared with a measurement."}, "notes": ["By symmetry, the optical modes are A1g + Eg + 2T2g, seen in Raman spectra alone; 3T1u, seen in infrared spectra alone; and T1g + T2u, seen in neither.", "Only a few kinds of bond are examined in naming a mode's motion, so it may also stretch others.", "The lines are at their harmonic, transverse frequencies. Stability away from Γ wasn't calculated. Intensities are areas, averaged over directions and for a mole of the formula as it's written. A relative one has the largest as 100, and is null where symmetry forbids the line. Only the main shares of the kinetic energy are given.", "The remaining notes are on the crystal's structure and ground state.", "In our tests on compounds of Rh, Ir, Pd, Pt or Au with oxygen or a halogen, the gap in r²SCAN+rVV10 was typically 30 to 50% narrower than HSE06's, which may itself be too wide."], "structure": {"cell": {"a": 9.789}, "sites": [["Rb", "8c", 0.25, 0.25, 0.25], ["Pd", "4a", 0, 0, 0], ["Cl", "24e", 0.238, 0, 0]], "relaxed_in": "r²SCAN+rVV10", "starting_structure": "a calculated one from the Materials Project"}, "values": {"infrared_active_lines": 3, "strongest_line_cm-1": 341, "its_intensity_km_per_mol": 365, "total_intensity_km_per_mol": 530, "highest_polar_longitudinal_frequency_cm-1": 352, "lines": [{"frequency_cm-1": 62, "symmetry": "T1g", "relative_intensity": null, "raman_active": false, "kinetic_energy": "Cl 100%", "motion": "turns PdCl₆ groups"}, {"frequency_cm-1": 67, "symmetry": "T2g", "relative_intensity": null, "raman_active": true, "kinetic_energy": "Rb 97%"}, {"frequency_cm-1": 80, "symmetry": "T1u", "relative_intensity": 45, "raman_active": false, "kinetic_energy": "Rb 64%, Cl 20%, Pd 16%"}, {"frequency_cm-1": 145, "symmetry": "T2u", "relative_intensity": null, "raman_active": false, "kinetic_energy": "Cl 100%", "motion": "bends PdCl₆ groups"}, {"frequency_cm-1": 170, "symmetry": "T2g", "relative_intensity": null, "raman_active": true, "kinetic_energy": "Cl 97%", "motion": "bends PdCl₆ groups"}, {"frequency_cm-1": 189, "symmetry": "T1u", "relative_intensity": 0, "raman_active": false, "kinetic_energy": "Cl 83%, Pd 15%", "motion": "bends PdCl₆ groups"}, {"frequency_cm-1": 285, "symmetry": "Eg", "relative_intensity": null, "raman_active": true, "kinetic_energy": "Cl 100%", "motion": "stretches Pd–Cl antisymmetrically"}, {"frequency_cm-1": 318, "symmetry": "A1g", "relative_intensity": null, "raman_active": true, "kinetic_energy": "Cl 100%", "motion": "stretches Pd–Cl symmetrically"}, {"frequency_cm-1": 341, "symmetry": "T1u", "relative_intensity": 100, "raman_active": false, "kinetic_energy": "Cl 54%, Pd 46%", "motion": "stretches Pd–Cl antisymmetrically"}]}, "ground_state": {"method": "r²SCAN+rVV10", "program": "dft", "energy_above_hull_meV_per_atom": 0, "magnetic_order": "none"}, "notes_on_the_results": {"notes": ["The Born charges, as means over directions and each element's atoms, are 1.24 for Rb, 1.43 for Pd and −0.65 for Cl. A line's dipole needn't follow from the mean Born charges, since their principal values run from −1.45 to −0.25 for Cl. A flat surface's strongest phonon polariton, at which the permittivity is −1, lies at 349 cm⁻¹."]}, "run_times": {"this_property": ["r²SCAN+rVV10 finite-difference Γ-point phonons with their ground state (9 atoms, 5×5×5 k-mesh): 21 s on 16 vCPUs (AMD EPYC).", "r²SCAN DFPT permittivity and Born charges with their ground state (9 atoms, 5×5×5 k-mesh, further k-points of its own for the field's response): 10 s on 16 vCPUs (AMD EPYC).", "Together these used 8.3 vCPU-minutes."]}}